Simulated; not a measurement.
{"film": "amorphous In–Ga–Zn oxide (In:Ga:Zn = 2:1:3)", "defect": "an oxygen vacancy", "method": "Plane-wave PAW DFT in VASP 6.6.1, with the potentials In_d, Ga_d_GW, Zn, O and H, at 450 eV, in a periodic amorphous cell of about 72 metal atoms, made self-consistent at the one k-point (¼, ¼, ¼). Each run begins with a rough one in PBEsol, which in a charged cell gives a BRMIX warning, as it starts from neutral atoms. Every run is a single point at a structure that r²SCAN relaxed in our DFT code, in a cell that a learned potential had quenched. A defect's structure is a minimum from a search about one site. It needn't be the lowest there, nor its charge the stable one. The cell has one defect for about 100 O, and a uniform background cancels any charge. Its O are matched to the perfect film's by the least movement, which also names any vacant site, and a distance from the defect is from the nearest of that site and its H. r²SCAN and LAK are meta-GGAs, and HSE06 is a screened hybrid. A quadrupole coupling, as NMR sees it, is C_Q = eQV_zz/h, where V_zz is the largest principal value in size of the electric field gradient at the nucleus, with the atoms at rest and no spin. η is that tensor's asymmetry, from 0 to 1, and near 1 the sign of C_Q means little. Q is 2.85783 for ²H, −25.58 for ¹⁷O, 772 for ¹¹⁵In, 107 for ⁷¹Ga and 122 for ⁶⁷Zn, in mb (Pyykkö, Mol. Phys. 116, 1328, 2018), the last good to 8%. The cores are frozen, so their polarisation is left out. The atoms described are any H, any hydroxyl's O, the nearest metal to any H on metal and, where electrons are trapped, the nearby metal or pair of metals whose spheres gain most s electrons in r²SCAN. Beside an H, those must also match the metals that hold the electrons in our DFT code. If that leaves no O or no metal, the most changed one is added, which is that within 4 Å whose 1s level the defect moves most, up or down. In, Ga and Zn count as bonded to O within 2.65, 2.35 and 2.5 Å, and to H within 2.45, 2.2 and 2.25, and H to O within 1.3.", "film's_making": "The film is modelled by 7 cubic, periodic and stoichiometric cells of 162 atoms, with no surface and no hydrogen of their own. A learned potential cooled each from a melt, at 10 K/ps from 1,900 to 700 K, at no pressure. 3 more of this film's cells were dropped for beginning to crystallise. r²SCAN relaxed the cells to zero pressure, though a cube keeps a shear stress of about 1 GPa, and aged them: it put a vacancy (neutral, and +2) or a proton at each O, or a hydride beside each metal atom, relaxed, undid that and relaxed again, and kept any form that was over 0.04 eV lower with no O–O or metal–metal bond. A wider search can still find lower ones. A sputtered or ALD film isn't made so, and its structure may differ.", "known_errors": "Against PySCF's r²SCAN with all electrons in 11 small molecules, the gradients at In, Ga and Zn were on average 10 to 12% too small with the usual potentials, and 2 to 4% with semicore ones, which free the next s and p shells. With either they were about 4% too small at O, and 3% too large at H. In four cells of amorphous InGaZnO₄, semicore potentials raised In's by 10%, Ga's by 9% and Zn's by 4%. No value here is corrected for that. In five defects' cells with the usual potentials, a cutoff of 600 eV or four k-points moved an element's in r²SCAN by under 1% on average. No larger cell was tried, and no second code has repeated a film.", "lab_check": "Against seven measured couplings of Zn, Ga and O in crystalline oxides and hydroxides, r²SCAN's median miss was 20%, which misses our bar of 15%, LAK's 20% and HSE06's 18%. r²SCAN's were 20 to 26% too small at three Ga, 43% at the one Zn, and up to 17% too large at three O. With semicore potentials, which we tried afterwards, its median miss was 18%. We found none at In or H, or in a film.", "series": "Quadrupole couplings: oxygen vacancies in amorphous In–Ga–Zn oxide (In:Ga:Zn = 2:1:3)", "cell": {"name": "cell 7, site 80", "atoms_with_no_defect": "In24 Ga12 Zn36 O90", "side_Å": 12.76, "film's_density_g/cm³": 6.06}, "charge": "+2", "metals_about_the_vacant_site_in_the_perfect_film": "GaZn2", "atoms_within_4_Å_of_the_defect_or_described_below,_by_their_numbers_in_this_cell,_xyz_in_Å": "the vacant site: 0.00 0.00 0.00; Zn 65: 1.62 1.10 -0.48; O 133: 0.03 2.29 0.12; Ga 33: -0.40 -0.40 -2.31; O 151: 2.28 -0.65 0.23; O 78: 1.02 0.82 -2.34; Zn 50: -0.65 1.80 1.94; Zn 64: 1.62 -1.13 1.94; O 156: 0.07 -2.87 0.21; O 123: -1.93 -1.36 -1.71; O 74: -1.65 1.27 -2.05; Ga 34: -1.15 2.84 -1.18; O 146: 0.89 -1.99 -2.49; In 16: 1.98 -2.63 -0.80; Zn 69: -3.23 0.06 -1.15; O 121: 1.08 1.95 2.61; O 142: 0.39 -0.98 3.39; O 83: 2.87 2.34 0.41; O 73: -2.45 1.93 2.12", "about_this_form": ["A wider search in r²SCAN has since found a lower form at this site and charge.", "The film doesn't go back once this defect is undone, so its changes include a lasting rearrangement."], "nuclei": [{"nucleus": "¹⁷O of atom 133", "is": "the most changed O within 4 Å", "neighbours_(and_how_many_O_each_metal_has)": "Ga at 1.84 Å (4 O), Zn at 2.01 Å (3 O), Zn at 2.07 Å (4 O), In at 2.23 Å (6 O)", "from_the_defect_Å": 2.29, "in_the_perfect_film": "Ga at 1.81 Å (4 O), Zn at 2.03 Å (4 O), In at 2.07 Å (5 O)", "moved_from_there_Å": 0.52, "in_the_perfect_film_in_r²SCAN": {"C_Q_MHz": -3.93, "η": 0.41}, "C_Q_MHz": {"r²SCAN": -2.61, "LAK": -2.45, "HSE06": -2.72}, "η": {"r²SCAN": 0.31, "LAK": 0.33, "HSE06": 0.33}}, {"nucleus": "⁶⁷Zn of atom 50", "is": "the most changed metal within 4 Å", "neighbours": "O at 1.81, 1.86 and 2.01 Å; nearest metal In at 2.82 Å", "from_the_defect_Å": 2.73, "in_the_perfect_film": "O at 1.87, 1.88, 2.03 and 2.04 Å; nearest metal Zn at 2.97 Å", "moved_from_there_Å": 0.91, "in_the_perfect_film_in_r²SCAN": {"C_Q_MHz": -26.9, "η": 0.67}, "C_Q_MHz": {"r²SCAN": 47.1, "LAK": 47.6, "HSE06": -49.1}, "η": {"r²SCAN": 0.95, "LAK": 0.93, "HSE06": 0.97}}], "other_atoms_within_4_Å": {"columns": "the atom (and its neighbours), its distance from the defect in Å, C_Q in MHz in the perfect film in r²SCAN, the same here in r²SCAN, LAK and HSE06, and η here in r²SCAN", "rows": ["Zn 65 (4 O) 2.02 -17.2 26.5 27.0 26.8 0.36", "Ga 33 (5 O, was 4 O) 2.38 18.6 -27.7 -27.8 -29.1 0.56", "O 151 (InZn3) 2.38 -2.07 1.96 1.87 2.02 0.86", "O 78 (InGaZn, was In2Zn2) 2.69 1.46 4.37 4.17 4.50 0.23", "Zn 64 (3 O, was 4 O) 2.77 30.5 46.8 47.6 47.6 0.55", "O 156 (In2Zn, was InGaZn) 2.88 4.12 5.35 4.93 5.64 0.44", "O 123 (InGaZn2, was GaZn2) 2.92 4.47 -2.19 -2.23 -2.24 0.51", "O 74 (Ga2Zn2, was InGaZn) 2.92 3.34 2.53 2.45 2.59 0.94", "Ga 34 (4 O) 3.29 9.6 9.3 9.2 9.5 0.83", "O 146 (In2GaZn) 3.31 3.17 2.91 2.71 3.09 0.14", "In 16 (6 O, was 5 O) 3.39 -201 -155 -155 -163 0.80", "Zn 69 (4 O, was 3 O) 3.43 51.9 38.2 39.1 38.6 0.14", "O 121 (In3Zn) 3.43 3.50 4.32 3.98 4.58 0.11", "O 142 (InZn3, was Zn4) 3.55 3.46 3.18 2.99 3.30 0.70", "O 83 (In2GaZn, was InGaZn) 3.72 4.24 3.91 3.58 4.11 0.59", "O 73 (InZn2) 3.77 5.56 4.24 3.95 4.37 0.73"]}, "run_times": ["r²SCAN ground state, with core levels and field gradients, in VASP, 2 runs (161 to 162 atoms): 465 to 583 s each on 16 vCPUs (AMD EPYC, Intel Xeon).", "LAK ground state, with core levels and field gradients, in VASP (161 atoms): 627 s on 16 vCPUs (AMD EPYC).", "HSE06 ground state, with core levels and field gradients, in VASP (161 atoms): 2,511 s on 16 vCPUs (AMD EPYC)."]}